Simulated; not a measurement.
{"formula": "TlCuPO4", "space_group": "C2/c", "property": "lattice thermal conductivity", "of": {"temperature_K": 600}, "method": {"name": "the phonons' Boltzmann equation with three-phonon, four-phonon and isotope scattering but none by spins, and wave-like tunnelling between branches, on forces from r²SCAN", "program": "The DFT code, phono3py 4.13 and FourPhonon 1.3, with our own scripts for the force constants", "known_error": "In our test of r²SCAN near 300 K on 7 crystals with such strongly damped phonons, it was typically a factor of 1.4 from the measured value, and mostly too low. None of those was a metal or a magnet, or held hydrogen."}, "notes": ["The crystal is taken as perfectly ordered, and any mixing of its elements on one kind of site, as in a solid solution, would usually lower the conductivity, and greatly if their masses differ widely.", "The conductivity is a mean over directions, for the perfect lattice as it is at 0 K, whether or not that survives to this temperature.", "The force constants were fitted to the forces in 70 randomly displaced supercells, with Born charges found by perturbation theory with PBEsol+U, on the crystal as relaxed in that, with a U of 7 eV on Cu.", "The forces are those of the antiferromagnetic state that was calculated, at 0 K. Heat that the spins carry is left out, and so is their scattering of phonons. That scattering would lower the lattice's part, above all where the spins are disordered. In our test at 300 K, MnF₂, MnO and MnTe, and NiO and Fe₂O₃ with a U, came out at 0.7 to 1.4 times their measured conductivities, but Cr₂O₃ at 3.4 times.", "The strongest bonds set the cubic forces' share, which says little of a loosely held atom.", "The carriers' medians are weighted by the heat that each mode carries, and that of the free path needn't be the product of the other two. These medians follow whichever modes still carry the heat, so more scattering can raise them.", "Branches are counted from the lowest at each wavevector.", "The phonons' mesh has 210 wavevectors, and a listed mode's share of the heat is that of all its equivalent wavevectors together. The modes nearest Γ also stand for the longer waves that the mesh misses, so their shares, and those of the lowest frequencies, depend on the mesh. The four-phonon rates are sampled at random, so the lifetime and share of a mode that is scattered mostly that way can be far off.", "Tunnelling between branches is in the conductivity, and is left out of the shares of the heat and of the medians.", "The heat capacity and the diffusivity too are the vibrations' alone.", "Wavevectors q are in the reciprocal axes of the conventional cell.", "The vibrations are calculated without spin–orbit coupling, which can shift them with such heavy atoms.", "The remaining notes are on the crystal's structure and ground state.", "r²SCAN can choose the wrong magnetic order, or give one to a crystal that really has none."], "caution": "Some of these results are doubtful; see the notes after them.", "structure": {"cell": {"a": 6.737, "b": 6.938, "c": 17.953, "beta": 93.55}, "sites": [["Tl", "8f", 0.0076, 0.2056, 0.4378], ["Cu", "8f", 0.2484, 0.0755, 0.7494], ["P", "8f", 0.0299, 0.3259, 0.8538], ["O", "8f", 0.0937, 0.1409, 0.6602], ["O", "8f", 0.0944, 0.4888, 0.1616], ["O", "8f", 0.1252, 0.3314, 0.9322], ["O", "8f", 0.1965, 0.3252, 0.7948]], "relaxed_in": "r²SCAN", "starting_structure": "a calculated one from the Materials Project"}, "values": {"conductivity_W_per_m_K": 0.76, "conductivity_by_axis_W_per_m_K": {"a": 0.72, "b": 1.0, "c": 0.55}, "principal_conductivities_W_per_m_K": [0.51, 0.77, 1.0], "isotopically_pure_conductivity_W_per_m_K": 0.76, "conductivity_in_100_nm_grains_W_per_m_K": 0.74, "conductivity_by_axis_within_one_100_nm_grain_W_per_m_K": {"a": 0.68, "b": 0.99, "c": 0.53}, "frequency_below_which_heat_is_carried_in_100_nm_grains_cm-1": {"50%": 87, "90%": 498}, "percent_of_heat_by_the_lowest_three_branches_in_100_nm_grains": 31, "lattice_thermal_diffusivity_mm2_per_s": 0.31, "isochoric_heat_capacity_MJ_per_m3_K": 2.47, "heat_carriers": {"median_free_path_nm": 1.1, "median_speed_km_per_s": 1.5, "median_lifetime_ps": 0.76, "percent_of_heat_capacity_that_carries_half_the_heat": 3.7}, "frequency_below_which_heat_is_carried_cm-1": {"50%": 71, "90%": 417}, "percent_of_heat_by_frequency_cm-1": {"0 to 100": 55, "100 to 200": 18, "200 to 300": 9, "300 to 400": 6, "400 to 500": 1, "500 to 600": 4, "600 to 700": 1, "over 700": 4}, "percent_of_heat_by_branch": {"1": 15, "2": 12, "3": 8, "4": 4, "5": 2, "6": 1, "7 to 84": 57}, "modes_that_carry_the_most_heat": [{"branch": 1, "at": "q = (1/7, 0, 0)", "equivalent_wavevectors": 2, "frequency_cm-1": 12, "speed_km_per_s": 2.1, "lifetime_ps": 24, "percent_of_heat": 4.6}, {"branch": 3, "at": "q = (1/7, 0, 0)", "equivalent_wavevectors": 2, "frequency_cm-1": 21, "speed_km_per_s": 2.9, "lifetime_ps": 6.1, "percent_of_heat": 2.2}, {"branch": 2, "at": "q = (0, 1/5, 0)", "equivalent_wavevectors": 2, "frequency_cm-1": 20, "speed_km_per_s": 1.8, "lifetime_ps": 9.0, "percent_of_heat": 1.9}, {"branch": 2, "at": "q = (1/7, 0, 0)", "equivalent_wavevectors": 2, "frequency_cm-1": 14, "speed_km_per_s": 1.8, "lifetime_ps": 14, "percent_of_heat": 1.9}, {"branch": 1, "at": "q = (0, 1/5, 1/3)", "equivalent_wavevectors": 4, "frequency_cm-1": 16, "speed_km_per_s": 2.0, "lifetime_ps": 4.8, "percent_of_heat": 1.8}, {"branch": 1, "at": "q = (1/7, 0, −1/3)", "equivalent_wavevectors": 2, "frequency_cm-1": 15, "speed_km_per_s": 2.3, "lifetime_ps": 8.0, "percent_of_heat": 1.7}, {"branch": 2, "at": "q = (0, 1/5, 1/3)", "equivalent_wavevectors": 4, "frequency_cm-1": 23, "speed_km_per_s": 1.8, "lifetime_ps": 5.4, "percent_of_heat": 1.7}, {"branch": 3, "at": "q = (0, 0, 1/3)", "equivalent_wavevectors": 2, "frequency_cm-1": 12, "speed_km_per_s": 1.7, "lifetime_ps": 13, "percent_of_heat": 1.5}], "heat_capacity_weighted_anharmonic_linewidth_percent_of_frequency": 7.8, "that_linewidth_without_four_phonon_scattering_percent": 4.5, "cubic_forces_at_classical_thermal_displacements_percent_of_harmonic": 21, "four_phonon_percent_of_heat_carrying_phonons_scattering": 33, "tunnelling_percent_of_conductivity": 51}, "ground_state": {"method": "r²SCAN", "program": "dft", "energy_above_hull_meV_per_atom": 0, "magnetic_order": "antiferromagnetic"}, "notes_on_the_results": {"notes": ["The direction of the lowest principal value lies 22° from c.", "The conductivity would be 31% higher without four-phonon scattering, and 1% lower in the relaxation-time approximation.", "Our own correction for the longest sound waves, which phono3py's mesh samples poorly, gives 5% of the conductivity.", "The grains' walls are taken to scatter every phonon. The conductivity in grains includes 0.39 W/(m K) of tunnelling, which was calculated again with the walls' scattering added to the modes' widths. The values by axis within one grain include tunnelling.", "Tunnelling isn't calculated again for the mean values without four-phonon scattering and with one isotope of each element, but is held at 0.39 W/(m K).", "By the fitted force constants, the lowest optical mode at Γ is 24 cm⁻¹, moving the atoms mostly along b, with 30% of its kinetic energy on Tl, 29% on Cu, 28% on O and 13% on P; and the lowest mode of the waves that double the cell, at q = (0, 0, 1/2), is 9 cm⁻¹, moving the atoms mostly along b, with 50% of its kinetic energy on Tl, 21% on O and 20% on Cu. Under 40 cm⁻¹ the fit can be off by tens of cm⁻¹, and can hide a weak instability. A mode can be low because its atoms are heavy, so these shares needn't show which atom is held most loosely.", "At 600 K its phonons are strongly damped. Heat then also shifts their frequencies, which is left out, and can change the value by a third or more.", "In its harmonic spectrum, by frozen waves, a mode at Γ or on the zone's boundary is too soft, beside the calculation's noise, to be sure of its frequency or that it's real.", "The remaining notes are on the crystal's structure and ground state.", "Without a U, the gap in r²SCAN of a compound with moments on an open d shell can be several times too narrow."]}, "run_times": {"this_property": ["Drawing of randomly displaced supercells: 2 s on 4 vCPUs (AMD EPYC).", "r²SCAN single point, 74 runs (spin-polarised): from 24 s (84 atoms, 6 k-points) to 3.5 min (140 atoms, 18 k-points) on 16 vCPUs (AMD EPYC), summing to 60 min.", "PBEsol+U single point, 2 runs (28 atoms, 24 k-points, spin-polarised): 35 to 36 s each on 4 vCPUs (AMD EPYC).", "PBEsol+U search for the lowest filling of the orbitals (28 atoms, 9 k-points, spin-polarised, light settings): 32 s on 4 vCPUs (AMD EPYC).", "PBEsol+U relaxation, 2 runs (28 atoms, spin-polarised): 28 s (96 k-points, 2 steps) and 40 s (24 k-points, 9 steps) on 16 vCPUs (AMD EPYC).", "PBEsol+U single point with band energies, 3 runs (28 atoms, 96 k-points, spin-polarised): from 53 s (bands at 30 k-points) to 66 s (bands at 54 k-points) on 16 vCPUs (AMD EPYC), summing to 3.0 min.", "PBEsol+U DFPT permittivity and Born charges with their ground state (28 atoms, 36 k-points, further k-points of its own for the field's response, spin-polarised): 1.8 min on 16 vCPUs (AMD EPYC).", "phono3py and FourPhonon, phonon Boltzmann transport with three-phonon scattering and randomly sampled four-phonon processes, after a fit of force constants to given forces (28 atoms, 210 three-phonon q-points): 9.2 min on 16 vCPUs (Intel Xeon).", "Together these used 20 vCPU-hours."]}}